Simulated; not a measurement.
{"formula": "Tl2Mn2InS6", "space_group": "C2/m", "property": "magnetic ground state among collinear orders", "method": {"name": "r²SCAN", "program": "dft", "known_error": "On metals of V to Ni other than oxides and halides in our tests, it told rightly whether a magnet has a net moment or is an antiferromagnet in 82 of 96, made strong magnets' net moments 14% too large on average, and gave moments to 13 of 22 that have no magnetic order. Its competing phases and elements may have used any of our builds. Put on one zero, their energies agreed within 0.13 meV per atom in nine of ten, but about one magnetic run in fifty ended in another state."}, "notes": ["The moments are spins alone, and a site's is that within a sphere whose radius is about 0.4 of its atom's shortest bond.", "A label such as S1 counts that element's sites, in the structure's order.", "The values with spin–orbit coupling rest on a further run, with no atom moved and the spins started along c. All the others leave it out.", "The polarisation is averaged over about 0.1 eV.", "Without a U, r²SCAN can turn an insulating sulfide or selenide with moments into a metal, as r²SCAN did GaV₄S₈ in our tests, though most such metals had no gap in HSE06 either.", "r²SCAN can give a metal moments that are too large, or that the real one lacks, and can choose the wrong order."], "caution": "Some of these results are doubtful; see the notes after them.", "values": {"magnetic_order": "ferromagnetic", "kind_of_order_is_decided_in_this_method": true, "net_moment_μB_per_formula_unit": 7.0, "magnetisation_T": 0.32, "site_moments_μB": {"Mn": 3.5, "In": 0.03, "S1": -0.09, "S2": -0.09}, "spin_polarisation_at_fermi_level_percent": 100, "whole_band_gap_of_the_insulating_spin_eV": 1.06, "with_spin_orbit": {"sizes_of_spin_moments_μB": {"Mn": 3.5}, "net_spin_moment_μB_per_formula_unit": 6.99}, "without_it_on_the_same_k_points": {"sizes_of_spin_moments_μB": {"Mn": 3.5}, "net_spin_moment_μB_per_formula_unit": 7.0}, "list_of_orders": [{"order": "parallel spins", "energy_meV_per_magnetic_atom": 0}, {"order": "spins opposed in none of the Mn–Mn pairs at 3.62 Å, none at 6.26 Å and half at 7.69 Å", "energy_meV_per_magnetic_atom": 21}, {"order": "spins opposed in 1/3 of the Mn–Mn pairs at 3.62 Å, all at 6.26 Å and none at 7.69 Å", "energy_meV_per_magnetic_atom": 28}, {"order": "spins opposed in 1/3 of the Mn–Mn pairs at 3.62 Å, half at 6.26 Å and all at 7.69 Å", "energy_meV_per_magnetic_atom": 35}, {"order": "spins opposed in all of the Mn–Mn pairs at 3.62 Å, none at 6.26 Å and none at 7.69 Å", "energy_meV_per_magnetic_atom": 83}]}, "structure": {"cell": {"a": 6.277, "b": 10.844, "c": 7.683, "beta": 104.06}, "sites": [["Tl", "4g", 0, 0.1585, 0], ["Mn", "4h", 0, 0.3333, 0.5], ["In", "2c", 0, 0, 0.5], ["S", "4i", 0.307, 0, 0.3212], ["S", "8j", 0.2302, 0.1799, 0.6826]], "relaxed_in": "r²SCAN", "starting_structure": "a calculated one from the Alexandria database"}, "ground_state": {"method": "r²SCAN", "program": "dft", "energy_above_hull_meV_per_atom": 34}, "notes_on_the_results": {"notes": ["By their coarse meshes of k-points, the list's energies can be several meV off.", "This is the lowest state found from 13 collinear starts. The list's distances and energies, per Mn, are from rougher runs with fewer k-points, on the structure relaxed from parallel spins. With the two compared states relaxed and with the full k-points, the best other state (spins opposed in 1/3 of the pairs at 3.62 Å, all at 6.26 Å and none at 7.69 Å) lies 16.2 meV per Mn higher. The list leaves out further states, from +41 up.", "It is a half-metal, with its gap in the minority spin."]}}